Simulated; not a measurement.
{"formula": "Cs3La2BiSe6", "space_group": "C2/m", "property": "refractive index and optical absorption", "method": {"name": "r²SCAN with spin–orbit coupling, by independent particles, with the shift that would give HSE06's gap without the coupling, and without excitons, local fields or phonons", "program": "dft", "known_error": "In our tests it missed 15 measured gaps of compounds of Tl, Pb or Bi by 0.4 eV on average, mostly too low, and eight refractive indices were 4% too high."}, "notes": ["Each transition is smeared by 0.1 eV, which limits how well an onset is placed.", "r²SCAN misplaces the f levels of La, so the transitions from or to them are unreliable.", "The remaining notes are on the crystal's structure and ground state.", "Without spin–orbit coupling, the gap in r²SCAN+rVV10 of a compound of Pb, Bi or Po can be far wider than the real one, as it is in PbTe and Bi₂Te₃.", "With spin–orbit coupling a gap in r²SCAN+rVV10 is usually too narrow, so it needn't be nearer the real one than the gap without."], "values": {"refractive_index_at_long_wavelengths": 2.47, "electronic_permittivity": 6.08, "refractive_index_at_589_nm": 2.76, "refractive_index_at_589_nm_by_polarisation": {"perpendicular to the ab plane": 2.6, "along b": 2.83, "along a": 2.84}, "birefringence_at_long_wavelengths": 0.146, "birefringence_at_589_nm": 0.239, "abbe_number": null, "onset_of_direct_absorption_at_1_per_μm_eV": 2.74, "onset_above_band_gap_eV": 0.06, "onset_of_direct_absorption_at_10_per_μm_eV": 2.75, "direct_absorption_at_589_nm_per_μm": 0, "efficiency_of_an_ideal_solar_cell_0.5_μm_thick_by_direct_absorption_percent": 7.9}, "structure": {"cell": {"a": 7.632, "b": 13.22, "c": 8.704, "beta": 107}, "sites": [["Cs", "2a", 0, 0, 0], ["Cs", "4g", 0, 0.3331, 0], ["La", "4h", 0, 0.1667, 0.5], ["Bi", "2d", 0, 0.5, 0.5], ["Se", "4i", 0.2357, 0, 0.6939], ["Se", "8j", 0.2291, 0.3355, 0.6936]], "relaxed_in": "r²SCAN+rVV10", "starting_structure": "a calculated one from the Alexandria database"}, "ground_state": {"method": "r²SCAN+rVV10", "program": "dft", "energy_above_hull_meV_per_atom": 2, "magnetic_order": "none"}, "notes_on_the_results": {"notes": ["Every transition is moved up by 0.39 eV, which without the coupling would make the least direct gap 3.33 eV, as in HSE06. The coupling narrows r²SCAN's least direct gap by 0.59 eV, to 2.35 eV, which the shift makes 2.74 eV. It narrows r²SCAN's band gap by 0.42 eV, and the same change turns the 3.09 eV in HSE06 into 2.68 eV.", "Up to 10 eV, the mean ε₂, smoothed by 0.1 eV, has peaks of 5.8 at 3.4 eV, 8.3 at 4.7 eV and 6.2 at 7.0 eV.", "The mean index rises by 0.4265 from 656 to 486 nm, for an Abbe number of 4.1, which doesn't count, since the crystal absorbs at or near those wavelengths.", "Sunlight (AM1.5G) offers 4.2 mA/cm² above the band gap of 2.68 eV, of which a film 500 nm thick on a mirror, with no reflection at its front, absorbs 3.6 by direct transitions. With only the radiative loss of a perfect absorber with that gap, a film's efficiency would be 7.9%.", "Without the coupling, by the same functional and shift, absorption would reach 1 per μm at 3.33 eV, which is 0.24 eV above its band gap of 3.09 eV; the index at 589 nm would be 2.62; the Abbe number would be 8.7; a film's efficiency would be 1.9%."]}, "run_times": {"this_property": ["r²SCAN single point, 2 runs (12 atoms): 13 s (3×3×3 k-mesh) and 30 s (100 k-points) on 4 vCPUs (Intel Xeon).", "r²SCAN single point with band energies, 3 runs (12 atoms, 3×3×3 k-mesh): from 14 s (bands at 51 k-points) to 24 s (bands at 78 k-points) on 16 vCPUs (Intel Xeon), summing to 54 s.", "HSE06 single point with band energies (12 atoms, 3×3×3 k-mesh, bands at 7 k-points): 56 s on 16 vCPUs (Intel Xeon).", "r²SCAN+SOC single point with band energies (12 atoms, 3×3×3 k-mesh, with a search for the band edges over many further k-points): 42 s on 16 vCPUs (Intel Xeon).", "r²SCAN+SOC single point with independent-particle optics (12 atoms, 80 k-points, 640-point k-mesh for the optics, 352 bands): 17 min on 16 vCPUs (Intel Xeon).", "r²SCAN single point with independent-particle optics (12 atoms, 80 k-points, 640-point k-mesh for the optics, 176 bands): 92 s on 16 vCPUs (Intel Xeon).", "r²SCAN single point with independent-particle optics (12 atoms, 45 k-points, 176 bands, k·p interpolation between the k-points): 2.2 min on 4 vCPUs (Intel Xeon).", "Together these used 5.7 vCPU-hours."]}}